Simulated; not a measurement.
{"reaction": "V(NtBu)(NMe2)3 → V(NtBu)(NMe2)2 + NMe2", "what": "Loss of NMe2 from (tert-butylimido)tris(dimethylamido)vanadium as a radical, in the gas", "ligands": {"NtBu": "tert-butylimido", "NMe2": "dimethylamido"}, "about": "Each species is calculated as one uncharged molecule in vacuum, in its lowest form found, whatever its form in a real solid, liquid or vapour. Molecules are chosen to fill series, and some have never been made.", "series": ["Loss of NMe2 from M(NtBu)(NMe2)3 as a radical, in the gas", "Loss of X from V(NtBu)X3 as a radical, in the gas"], "method": {"program": "The DFT code, in Gaussian basis sets, with all electrons and scalar relativity (X2C).", "structures": "Shapes, conformers and spins were searched with the learned potential OrbMol-v2. The lowest few of each spin were then relaxed in PBE0-D3(BJ), which also gave the harmonic vibrations. That used x2c-TZVPPall on C and H, and the energies' basis on other atoms.", "energies": "Single points on those structures, each with a search for lower electronic states, in x2c-TZVPPall (quadruple zeta from K on) with added diffuse functions, and with no counterpoise correction. Open shells are unrestricted, and so is a singlet where that lowers it. Each species has the spin that is lowest in ωB97M-V, which is the main method. ωB97M(2) is a double hybrid. Its second-order term can fail badly for a partly filled d shell, above all in the first row.", "CCSD(T)": "On restricted Hartree–Fock orbitals, in x2c-TZVPPall, plus MP2's change on going to x2c-QZVPPall with added diffuse functions. Hf to Hg instead have cc-pwCVTZ-PP and cc-pwCVQZ-PP, with core potentials. The valence is correlated, with any shells just under it, and the rest is frozen. It isn't extrapolated to a complete basis.", "thermal_terms": "An ideal gas at 1 bar, of rigid rotors with PBE0-D3(BJ)'s unscaled harmonic vibrations. The entropy of modes under about 100 cm⁻¹ is damped by Grimme's formula. Only one conformer counts, so entropies and free energies of floppy molecules are rough. All the methods share these terms, and the spin–orbit shift.", "charges_and_bond_orders": "Intrinsic charges and spin populations come from the DFT code's own form of intrinsic atomic orbitals, and bond orders are Wiberg–Mayer indices in similar orbitals.", "spin_orbit_coupling": "Only degenerate radicals' first-order lowering is counted, from their PBE0 orbitals, or for a free atom from the DFT code's built-in PBE atom."}, "check_against_measurements": "This reaction counts as unchecked, as the check had too few cases like it. On 30 measured transition metals' bond enthalpies (nearly all to F, Cl or methyl, and none of them to Zr or Hf), ωB97M-V is off by a mean of 18 kJ/mol (4.8%), and passes the marks that were set beforehand.", "check_of_the_search": "Of 139 random reactions that were searched again, with 2.5 times the effort and other random starts, 0 of 263 species and 2 of 32 saddles came out over 4 kJ/mol lower. The largest fall in a barrier was 41 kJ/mol (13%). The reaction enthalpies moved by a mean of 0.1 kJ/mol (0.04%). That leaves out 1 whose repeat hadn't ended.", "doubts": ["Some of these results are doubtful; see the notes after them."], "products_less_reactants": {"enthalpy_at_298_K_kJ_per_mol": {"ωB97M-V": 266.9, "PBE0-D3(BJ)": 268.6, "r²SCAN-D4": 286.8, "ωB97M(2)": 322.4, "CCSD(T)": 308.8}, "agreement": "The 5 values agree on its sign. They span 55 kJ/mol, or 21% of ωB97M-V's.", "its_parts_kJ_per_mol": {"ωB97M-V electronic energy": 279.0, "spin–orbit shift": 0.0, "PBE0-D3(BJ) zero-point energy": -15.3, "heating to 298 K": 3.2}, "PBE0-D3(BJ)_entropy_at_298_K_J_per_mol_K": 208, "ωB97M-V_Gibbs_energy_at_1_bar_kJ_per_mol": {"298 K": 205, "500 K": 163, "700 K": 121}, "D3(BJ)_dispersion's_part_of_PBE0's_value_kJ_per_mol": 27.6}, "the_broken_bond_in_PBE0-D3(BJ)": {"ligand": "NMe2", "distances_Å": {"V–N": 1.873}, "bond_order": 0.84, "relaxed_force_constant_N_per_m": 310, "ligand's_intrinsic_charge_e": -0.35, "ligand's_Bader_charge_e": -0.49, "electronic_energy_to_part_the_unrelaxed_fragments_kJ_per_mol": 325, "their_relaxation_afterwards_kJ_per_mol": {"the rest": -43, "the ligand": -1}}, "ceilings_on_the_rate": {"method": "A rough ceiling, as no path was searched: the equilibrium constant, times the rate at which the two products would rejoin if every collision of hard spheres 5 Å across did so, and at most kT/h. A barrier to rejoining, a change of spin or the need to line up makes the real rate lower, perhaps by powers of ten. It's the forward rate alone, in the high-pressure limit, so a small molecule at a reactor's pressure can be far slower, and a surface far faster. The rates aren't checked against measurements, and an error of 10 kJ/mol changes one 8-fold at 300 °C. The methods share their entropies, whose error can be tenfold too, and isn't in the spread.", "200 °C": {"log10_of_the_rate_per_s": {"ωB97M-V": -8.8, "PBE0-D3(BJ)": -9.0, "r²SCAN-D4": -11.0, "ωB97M(2)": -14.9, "CCSD(T)": -13.4}, "spread_across_methods_in_powers_of_ten": 6.1, "in_ωB97M-V": {"set_by": "the products' parting", "ΔH_kJ_per_mol": 266, "log10_of_the_prefactor_of_exp(−ΔH/RT)_per_s": 20.6}}, "300 °C": {"log10_of_the_rate_per_s": {"ωB97M-V": -3.7, "PBE0-D3(BJ)": -3.8, "r²SCAN-D4": -5.5, "ωB97M(2)": -8.7, "CCSD(T)": -7.5}, "spread_across_methods_in_powers_of_ten": 5.1, "in_ωB97M-V": {"set_by": "the products' parting", "ΔH_kJ_per_mol": 265, "log10_of_the_prefactor_of_exp(−ΔH/RT)_per_s": 20.4}}, "400 °C": {"log10_of_the_rate_per_s": {"ωB97M-V": -0.1, "PBE0-D3(BJ)": -0.2, "r²SCAN-D4": -1.7, "ωB97M(2)": -4.4, "CCSD(T)": -3.4}, "spread_across_methods_in_powers_of_ten": 4.3, "in_ωB97M-V": {"set_by": "the products' parting", "ΔH_kJ_per_mol": 263, "log10_of_the_prefactor_of_exp(−ΔH/RT)_per_s": 20.3}}}, "species": [{"species": "V(NtBu)(NMe2)3", "name": "(tert-butylimido)tris(dimethylamido)vanadium", "formula": "C10H27N4V", "spin": "singlet", "starts_relaxed": {"by the learned potential": 40, "by DFT, until clearly higher": 2}, "in_PBE0-D3(BJ)": {"bonds_to_the_centre": [{"ligand": "NtBu", "count": 1, "distances_Å": {"V–N": 1.63}, "bond_order": 2.01, "relaxed_force_constant_N_per_m": 676, "ligand's_intrinsic_charge_e": -0.34}, {"ligand": "NMe2", "count": 2, "distances_Å": {"V–N": 1.848}, "bond_order": 0.97, "relaxed_force_constant_N_per_m": 331, "ligand's_intrinsic_charge_e": -0.27}, {"ligand": "NMe2", "count": 1, "distances_Å": {"V–N": 1.873}, "bond_order": 0.84, "relaxed_force_constant_N_per_m": 310, "ligand's_intrinsic_charge_e": -0.35}], "angles_degrees": {"N–V–N": [107, 114, 116]}, "centre's_charge_e": {"intrinsic": 1.23, "Bader": 2.02}, "dipole_moment_D": 0.28, "highest_filled_level_eV": -5.79, "orbital_gap_eV": 4.82, "zero_point_energy_kJ_per_mol": 978.7, "entropy_at_298_K_J_per_mol_K": 633, "strongest_harmonic_infrared_bands_[cm⁻¹,km/mol]": [[999, 372], [1308, 293], [2966, 298], [2976, 310], [2982, 135]], "atoms_Å": "V 0.000 0.000 0.000; C -1.903 -1.189 -2.780; C -1.654 -2.011 -1.515; C -2.984 -2.353 -0.844; C -0.904 -3.296 -1.866; N -0.859 -1.250 -0.598; H -2.423 -0.263 -2.532; H -2.510 -1.752 -3.494; H -0.955 -0.931 -3.255; H -3.608 -2.947 -1.516; H -3.525 -1.441 -0.586; H -2.815 -2.926 0.068; H -0.708 -3.881 -0.966; H -1.493 -3.906 -2.554; H 0.050 -3.062 -2.341; C 2.717 0.308 0.749; N 1.731 -0.608 0.227; C 2.251 -1.943 0.104; H 3.612 0.319 0.111; H 2.329 1.328 0.779; H 3.038 0.031 1.762; H 1.482 -2.614 -0.268; H 2.608 -2.324 1.072; H 3.106 -1.970 -0.587; C -0.989 2.419 -1.292; N 0.089 1.472 -1.155; C 0.982 1.517 -2.285; H -1.648 2.380 -0.424; H -1.597 2.227 -2.189; H -0.599 3.443 -1.382; H 1.796 0.803 -2.161; H 0.466 1.283 -3.229; H 1.418 2.520 -2.397; C -0.320 1.668 2.268; N -0.879 0.565 1.524; C -1.997 -0.030 2.206; H 0.489 2.146 1.714; H -1.084 2.436 2.456; H 0.072 1.349 3.243; H -2.382 -0.870 1.635; H -1.712 -0.388 3.205; H -2.807 0.701 2.346"}}, {"species": "V(NtBu)(NMe2)2", "name": "(tert-butylimido)bis(dimethylamido)vanadium", "formula": "C8H21N3V", "spin": "doublet", "⟨S²⟩_in_ωB97M-V": 0.777, "starts_relaxed": {"by the learned potential": 32, "by DFT, until clearly higher": 2}, "in_PBE0-D3(BJ)": {"bonds_to_the_centre": [{"ligand": "NtBu", "count": 1, "distances_Å": {"V–N": 1.63}, "bond_order": 2.06, "relaxed_force_constant_N_per_m": 691, "ligand's_intrinsic_charge_e": -0.39}, {"ligand": "NMe2", "count": 2, "distances_Å": {"V–N": 1.871}, "bond_order": 0.9, "relaxed_force_constant_N_per_m": 292, "ligand's_intrinsic_charge_e": -0.35}], "angles_degrees": {"N–V–N": [112, 113, 135]}, "centre's_charge_e": {"intrinsic": 1.09, "Bader": 1.74}, "centre's_intrinsic_spin_population": 1.3, "dipole_moment_D": 1.08, "highest_filled_level_eV": -5.71, "orbital_gap_eV": 4.84, "zero_point_energy_kJ_per_mol": 760.6, "entropy_at_298_K_J_per_mol_K": 562, "strongest_harmonic_infrared_bands_[cm⁻¹,km/mol]": [[996, 212], [1321, 385], [2978, 505], [3014, 150], [3130, 148]], "atoms_Å": "V 0.000 0.000 0.000; C 1.194 -0.307 -3.671; C 1.258 0.839 -2.661; C 2.715 1.222 -2.402; C 0.486 2.045 -3.196; N 0.664 0.421 -1.428; H 0.157 -0.594 -3.853; H 1.733 -1.177 -3.291; H 1.643 -0.009 -4.621; H 2.772 2.037 -1.679; H 3.199 1.542 -3.327; H 3.263 0.369 -1.998; H -0.559 1.782 -3.362; H 0.915 2.388 -4.141; H 0.522 2.868 -2.481; C 0.592 2.722 1.067; N 0.033 1.403 1.237; C -0.550 1.258 2.549; H -0.177 3.497 1.191; H 1.375 2.921 1.813; H 1.028 2.825 0.076; H -0.997 0.271 2.687; H 0.199 1.393 3.342; H -1.344 1.999 2.718; C -0.593 -2.732 -1.048; N -0.612 -1.766 0.022; C -1.185 -2.333 1.219; H -0.158 -2.298 -1.945; H -0.006 -3.619 -0.771; H -1.609 -3.079 -1.287; H -0.619 -3.213 1.556; H -1.187 -1.617 2.045; H -2.224 -2.651 1.058"}}, {"species": "NMe2", "name": "dimethylaminyl radical", "formula": "C2H6N", "smiles": "C[N]C", "spin": "doublet", "⟨S²⟩_in_ωB97M-V": 0.754}], "notes_on_the_results": {"doubts": ["ωB97M-V's reaction energy is 42 kJ/mol below CCSD(T)'s 321 (both electronic), so the main value is unsure.", "The reaction energy by ωB97M(2) lies 36 kJ/mol outside the range of ωB97M-V, PBE0-D3(BJ) and r²SCAN-D4. Either side may be wrong, as where one determinant describes a species badly."]}, "run_times": ["search over shapes, conformers and spins, with the learned potential OrbMol-v2, 3 runs (9 to 42 atoms): 11 to 577 s each on 4 vCPUs (AMD EPYC).", "PBE0-D3(BJ) relaxations and vibrations, in the DFT code, 2 runs (33 to 42 atoms): 639 to 1,182 s each on 16 vCPUs (AMD EPYC).", "single points in four functionals, with PBE0's charges and bond orders, in the DFT code, 2 runs (33 to 42 atoms): 273 to 341 s each on 16 vCPUs (AMD EPYC).", "PBE0-D3(BJ) relaxations and vibrations, in the DFT code (9 atoms): 16 s on 4 vCPUs (AMD EPYC).", "single points in four functionals, with PBE0's charges and bond orders, in the DFT code (9 atoms): 31 s on 4 vCPUs (AMD EPYC).", "CCSD(T) in a triple-zeta basis, and MP2 in a quadruple-zeta one, in the DFT code, 2 runs (33 to 42 atoms): 212 to 370 s each on one H200.", "CCSD(T) in a triple-zeta basis, and MP2 in a quadruple-zeta one, in the DFT code (9 atoms): 28 s on 8 vCPUs (AMD EPYC).", "PBE0-D3(BJ) single points of the two unrelaxed fragments, in the DFT code (33 atoms): 24 s on 16 vCPUs (AMD EPYC)."]}